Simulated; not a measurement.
{"formula": "Ti2Rh", "space_group": "Cmcm", "property": "optical response and colour of a metal", "method": {"name": "r²SCAN", "program": "dft", "known_error": "In our tests on 21 metals, its reflectance near 633 nm missed the measured one by 4 percentage points in the median, but by 19 to 28 in copper, TiN and AuAl₂, and in an earlier test by 38 in VN."}, "notes": ["The spectrum is that of independent particles, without local fields or spin–orbit coupling. The free electrons' damping isn't calculated, but taken as 0.1 eV. The transitions between bands are smeared by 0.1 eV, and their lifetimes, which would smooth peaks and dips, are left out.", "A reflectance is a flat surface's at normal incidence, and the colour is that of its mirror reflection in daylight. They and ε are means over polarisations. The film is free-standing and has that mean ε, and the sunlight is AM1.5G. The sphere is far smaller than the wavelength, and a value for a range is a mean over photon energy. The dip is the lowest clear local minimum from 390 to 750 nm, and its place is only rough.", "These are the figures of the magnetic order that is given, and can change much with that order. The plasma energy and colour can be far off if the moments are false.", "The lowest plasmon is taken as the first energy at which ε₁ rises through zero with an ε₂ under 2, or under 5 if that zero is sharp. The strongest peak of energy loss can lie far higher. Over 8 eV ε₁ often grazes zero, so the plasmon can be many eV wide, and another zero could have counted. Its energy hasn't been tested against measurement."], "caution": "The crystal's structure or ground state is in some doubt; see the notes after the results.", "values": {"unscreened_plasma_energy_of_free_electrons_eV": 3.88, "least_unscreened_plasma_energy_over_polarisations_eV": 2.75, "polarisation_of_plasmon_and_onset": "along a", "lowest_plasmon_eV": 9.91, "interband_onset_eV": null, "reflectance_percent": {"450 nm": 48, "550 nm": 54, "633 nm": 62, "650 nm": 63}, "permittivity_at_633_nm": {"ε1": -5.9, "ε2": 25}, "dip_in_reflectance": {"wavelength_nm": 450, "reflectance_percent": 48}, "interband_ε2": {"0.5 eV": 61, "0.75 eV": 45, "1 eV": 44, "1.25 eV": 44, "1.5 eV": 41, "2 eV": 23, "3 eV": 18, "5 eV": 10}, "plasmonic_quality_−ε1/ε2_at_633_nm": 0.23, "colour_CIELAB": {"L*": 79, "a*": 3, "b*": 6, "C*": 7}, "sunlight_absorbed_by_an_opaque_piece_percent": 39, "daylight_through_a_10_nm_film_percent": 22, "width_of_hyperbolic_range_eV": 0.0, "absorption_of_a_small_sphere_in_water_um2_per_um3": {"400 to 700 nm": 13, "700 to 1350 nm": 3.4}, "mean_interband_ε2_from_800_to_2500_nm": 45}, "structure": {"cell": {"a": 3.139, "b": 13.386, "c": 4.354}, "sites": [["Ti", "4c", 0, 0.0823, 0.25], ["Ti", "4c", 0, 0.7572, 0.25], ["Rh", "4c", 0, 0.4199, 0.25]], "relaxed_in": "r²SCAN", "starting_structure": "a calculated one from the Open Quantum Materials Database"}, "ground_state": {"method": "r²SCAN", "program": "dft", "energy_above_hull_meV_per_atom": 46, "magnetic_order": "ferromagnetic", "kind_of_order_is_decided_in_this_method": false}, "notes_on_the_results": {"notes": ["The free electrons' plasma energy is 3.88 eV (4.7 along a, 2.7 along b and 3.9 along c). The plasmon is given for light polarised along a, where the crystal conducts best. That polarisation's ε₁ first rises through zero at 2.44 eV, but with an ε₂ of 16 that is too damped to count as a plasmon. The lowest zero that is sharp, or has little loss, is the plasmon at 9.91 eV.", "Up to 8 eV, the mean ε₂ of the transitions between bands has a local peak of 21 at 3.7 eV. For light polarised along a, the ε₂ of the transitions between bands is already over 1 at 0.3 eV, the lowest energy that is looked at, so no onset is given. A clear window, in which it stays under 1 just above the plasmon, is looked for only where the plasmon lies under 5 eV.", "The absorption of a small sphere of it in water has no strong, clear peak between 0.5 and 5 eV, but rises to 47 μm² per μm³ by 5 eV. The sphere's plasmon needs ε₁ near −3.5 and a small ε₂.", "From 0.35 eV to 1.60 eV, ε₁ is negative for one polarisation and positive for another, and that is the widest of several such stretches. But to count as hyperbolic it has to be larger in size than ε₂ in both, and no such range is 0.05 eV wide. Within that stretch it comes nearest at 0.74 eV, where ε is −14 + 58i along a, 12 + 48i along b and 10 + 41i along c.", "The remaining notes are on the crystal's structure and ground state.", "The crystal lies 46 meV per atom above another structure of this formula, one from the Materials Project in space group I4/mmm.", "The magnetic order is undecided, since the lowest states are too close to rank with confidence. DFT often gives a metal weak moments that the real one lacks, so this one's may not be real."]}, "run_times": {"this_property": ["r²SCAN single point with independent-particle optics (6 atoms, 960 k-points, 103 bands, k·p interpolation between the k-points, spin-polarised): 3.5 min on 4 vCPUs (Intel Xeon)."]}}